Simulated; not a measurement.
{"formula": "NaMnScF6", "space_group": "P4_2nm", "property": "effective masses", "method": {"name": "r²SCAN+U without spin–orbit coupling or phonons, as the bare bands' conductivity masses, averaged over each edge's carriers at 300 K", "program": "The DFT code and BoltzTraP2 26.3.1"}, "notes": ["A carrier's mass is the harmonic mean over directions.", "The distance to the next band is the least at one k-point, among the states within 0.1 eV of the edge.", "A density-of-states mass is that of one band with both spins which would hold as many carriers.", "The moments are held in their order, which a real crystal may have lost at 300 K. Another order, even of nearly the same energy, can halve or double a heavy mass.", "Values are capped at 50 mₑ. A heavier mass is only rough, and the interpolation's noise can make it far too light.", "These masses can depend strongly on the U, and with the same U two codes differed by a quarter in one of our tests. Real carriers in such a crystal may hop as small polarons, which are left out.", "The remaining notes are on the crystal's structure and ground state.", "In our tests on five chlorides and bromides, the gap in r²SCAN with a U was up to 1.5 eV too narrow. We have tested no fluoride, whose gap may be several eV too narrow.", "r²SCAN+U can choose the wrong magnetic order, or give one to a crystal that really has none."], "caution": "Some of these results are doubtful; see the notes after them.", "values": {"electron_mass_mₑ": 3.5, "electron_masses_by_direction_mₑ": {"in the ab plane": 3.5, "along c": 3.4}, "electron_density_of_states_mass_mₑ": 1.3, "effective_density_of_conduction_states_at_300_K_per_cm3": 3.8e+19, "conduction_bottom_at": "Γ", "distance_to_the_next_conduction_band_of_its_spin_eV": 0.01, "distance_to_the_conduction_bottom_of_the_other_spin_eV": 0.09, "hole_mass_mₑ": 9.5, "hole_masses_by_direction_mₑ": {"in the ab plane": 6.4, "along c": "over 50"}, "hole_density_of_states_mass_mₑ": 14, "effective_density_of_valence_states_at_300_K_per_cm3": 1.3e+21, "valence_top_at": "R", "distance_to_the_next_valence_band_of_its_spin_eV": 0.0, "distance_to_the_valence_top_of_the_other_spin_eV": 2.73}, "structure": {"cell": {"a": 4.945, "c": 9.881}, "sites": [["Na", "2a", 0, 0, 0], ["Mn", "2a", 0, 0, 0.331], ["Sc", "2a", 0, 0, 0.6663], ["F", "4c", 0.1825, 0.1825, 0.5064], ["F", "4c", 0.1992, 0.1992, 0.8148], ["F", "4c", 0.2109, 0.2109, 0.1759]], "relaxed_in": "r²SCAN+U (U = 1.7 eV on Mn)", "starting_structure": "a calculated one from the Alexandria database"}, "ground_state": {"method": "r²SCAN+U", "program": "dft", "energy_above_hull_meV_per_atom": 4, "magnetic_order": "ferromagnetic", "kind_of_order_is_decided_in_this_method": false}, "notes_on_the_results": {"notes": ["Holes, whose edge lies at R: 6.36 mₑ in the ab plane and 380 along c, with a harmonic mean of 9.46. Their density-of-states mass, that of one band with both spins which would hold as many carriers as all their valleys do, is 13.8 mₑ. Two bands of one spin meet at the edge, to within 5 meV. The other spin's edge lies about 2.73 eV lower.", "The remaining notes are on the crystal's structure and ground state.", "The magnetic order is undecided, since the lowest states are too close to rank with confidence.", "The gap depends on the order: in r²SCAN+U and on the same k-points, another state, with opposed spins and no net moment, has a gap that is 0.15 eV wider."], "on_the_method": {"known_error": "We have no test on magnets or on bands as narrow as its electrons' and holes', whose masses depend strongly on the functional and the U, and whose real carriers often hop as small polarons."}}, "run_times": {"this_property": ["r²SCAN+U single point with band energies, 6 runs (18 atoms, 192 k-points, spin-polarised): from 12 s (bands at 32 k-points) to 1.7 min (bands at 155 k-points) on 16 vCPUs, summing to 3.9 min.", "BoltzTraP2, band interpolation and Boltzmann transport (18 atoms, 17 bands, 215 irreducible k-points): 6 s on 4 vCPUs (AMD EPYC).", "Together these used 62 vCPU-minutes."]}}